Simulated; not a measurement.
{"formula": "Ta2Fe3Ge", "space_group": "P6_3/mmc", "property": "magnetic ground state among collinear orders", "method": {"name": "r²SCAN", "program": "dft", "known_error": "On metals of V to Ni other than oxides and halides in our tests, it told rightly whether a magnet has a net moment or is an antiferromagnet in 82 of 96, made strong magnets' net moments 14% too large on average, and gave moments to 13 of 22 that have no magnetic order. Its competing phases and elements may have used any of our builds. Put on one zero, their energies agreed within 0.13 meV per atom in nine of ten, but about one magnetic run in fifty ended in another state."}, "notes": ["The moments are spins alone, and a site's is that within a sphere whose radius is about 0.4 of its atom's shortest bond.", "The values with spin–orbit coupling rest on a further run, with no atom moved and the spins started along c. All the others leave it out.", "Plain r²SCAN's moments in the antiferromagnetic metals that we tested were about right where the measured ones are large, but 1 to 2 μB too high where those are about 2 μB or less. Plain r²SCAN also gives moments, small or large, to many metals that have no magnetic order."], "caution": "Some of these results are doubtful; see the notes after them.", "values": {"magnetic_order": "antiferromagnetic", "kind_of_order_is_decided_in_this_method": true, "net_moment_μB_per_formula_unit": 0.0, "site_moments_μB": {"Ta": [0.13, -0.13], "Fe": [2.28, -2.28]}, "with_spin_orbit": {"sizes_of_spin_moments_μB": {"Fe": 2.28}}, "without_it_on_the_same_k_points": {"sizes_of_spin_moments_μB": {"Fe": 2.28}}, "list_of_orders": [{"order": "the ground state's order (spins opposed in none of the Fe–Fe pairs at 2.34 Å, none at 2.50 Å and all at 4.27 Å)", "energy_meV_per_magnetic_atom": -15.6}, {"order": "spins opposed in none of the Fe–Fe pairs at 2.34 Å, none at 2.50 Å and half at 4.27 Å", "energy_meV_per_magnetic_atom": -1.4}, {"order": "parallel spins", "energy_meV_per_magnetic_atom": 0}, {"order": "spins opposed in none of the Fe–Fe pairs at 2.34 Å, 2/3 at 2.50 Å and 2/3 at 4.27 Å", "energy_meV_per_magnetic_atom": 69}]}, "structure": {"cell": {"a": 4.84, "c": 8.063}, "sites": [["Ta", "4f", "1/3", "2/3", 0.0649], ["Fe", "6h", 0.828, 0.656, 0.25], ["Ge", "2a", 0, 0, 0]], "relaxed_in": "r²SCAN", "starting_structure": "a calculated one, made by putting other elements into a structure from the Materials Project or the Crystallography Open Database and relaxing it with the learned potential PET-OMat"}, "ground_state": {"method": "r²SCAN", "program": "dft", "energy_above_hull_meV_per_atom": 0}, "notes_on_the_results": {"notes": ["By their coarse meshes of k-points, the list's energies can be several meV off.", "Spins are parallel out to 4.19 Å, and opposed in all of the Fe–Fe pairs at 4.28 Å and in none at 4.84 Å. The spins form alternating (001) layers, 4.0 Å apart.", "This is the lowest state found from 19 collinear starts. The list's distances and energies, per Fe, are from rougher runs with fewer k-points, on the structure relaxed from parallel spins. With the two compared states relaxed and with the full k-points, this state lies 16.6 meV per Fe below parallel spins. The list leaves out further states, from +94 up."]}}